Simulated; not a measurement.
{"formula": "Sr3CaSb2", "space_group": "Immm", "property": "orbital make-up of the electronic states", "method": {"name": "r²SCAN+rVV10, with Löwdin's projections of the states", "program": "our DFT code", "known_error": "In our tests on 61 crystals, our DFT code and VASP agreed within 0.05 eV on a centre and 1 point on a share nine times in ten, but another choice of orbitals often changes a share by 10 to 60% of itself, and typically moves a centre by 0.1 eV, or by 0.3 for an early metal's d and 0.7 for a metal's p."}, "notes": ["Our DFT code projects the states on free atoms' orbitals, made orthogonal by Löwdin's method, and our own script averages over energy, so counts and shares are approximate.", "A shell's centre is the mean energy of the middle 80% of its filled states, over all its element's atoms, and its marks are the means around their 10% and 90% points. Its count includes its share of the bonds, so a formally empty shell has one too.", "Energies are from the Fermi level, and states are counted down to −17 eV. A shell may have gaps between its marks, so its centre is a mean and needn't be a level. Weight in a distant band can pull a mark far out, and the centre too.", "Densities of states are of both spins, and are converged to about 5%, except beside narrow peaks and in dips. Those at the Fermi level are averaged over about 0.1 eV, so beside a steep edge they take in its tail.", "The empty d shells of Sr and Ca are projected on for the shares, and not for the counts.", "The d shells of Sr and Ca are wide enough to take in part of the neighbours' states, so their weight at the Fermi level can be too high.", "These states are calculated without spin–orbit coupling, which would split Sb 5p."], "caution": "Some of these results are doubtful; see the notes after them.", "structure": {"cell": {"a": 4.932, "b": 4.966, "c": 17.505}, "sites": [["Sr", "2a", 0, 0, 0], ["Sr", "4j", 0.5, 0, 0.1761], ["Ca", "2c", 0.5, 0.5, 0], ["Sb", "4j", 0.5, 0, 0.3668]], "relaxed_in": "r²SCAN+rVV10", "starting_structure": "a calculated one from the Alexandria database"}, "values": {"filled_shells": {"Sb 5s": {"electrons_per_atom": 1.8, "centre_eV": -9.26, "lower_mark_eV": -9.5, "upper_mark_eV": -8.4}, "Sb 5p": {"electrons_per_atom": 5.0, "centre_eV": -2.41, "lower_mark_eV": -3.4, "upper_mark_eV": -1.7}}, "states_at_the_fermi_level_per_eV_per_atom": 0.21, "mean_states_per_eV_per_atom_in_ranges_from_the_fermi_level": {"−1.5 to 0 eV": 0.23, "−0.3 to 0 eV": 0.28, "0 to 0.3 eV": 0.15, "0 to 1.5 eV": 0.69}, "shares_at_the_fermi_level_percent": {"Sr 4d": 39, "Ca 3d": 14, "Sb 5p": 6, "Sb 5s": 1, "the rest": 40}, "states_at_the_fermi_level_per_eV_per_atom_of_its_element": {"Sr 4d": 0.16, "Ca 3d": 0.18, "Sb 5s": 0.006, "Sb 5p": 0.036}}, "ground_state": {"method": "r²SCAN+rVV10", "program": "our DFT code", "energy_above_hull_meV_per_atom": 26, "magnetic_order": "none"}, "notes_on_the_results": {"notes": ["Within 1.5 eV of the Fermi level the density of states, per eV and atom and averaged over about 0.1 eV, is highest (1.22) at +1.20 eV. Within 1.5 eV of the Fermi level it is lowest (0.022) at −1.35 eV.", "The rest of the states lies in shells that aren't named, such as most elements' outer s, or in no orbital, as between the atoms. At the Fermi level it is so large that the named shells are a poor description. Most metals' empty p shells aren't projected on, so their neighbours' counts and shares take in part of that weight."]}, "run_times": {"this_property": ["Our DFT code, r²SCAN+rVV10 single point with density of states, 2 runs (6 atoms, 8×8×8 k-mesh, 14×14×14 k-mesh for the density of states): 25 to 33 s each on 16 vCPUs (AMD EPYC).", "Of these, the runs added for the analysis of the shells (methods run: r²SCAN+rVV10) used 8.8 vCPU-minutes.", "Of these, the runs added for the analysis of the Fermi level (methods run: r²SCAN+rVV10) used 6.7 vCPU-minutes.", "A calculation may also rest on runs that weren't added for it."]}}